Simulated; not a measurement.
{"formula": "YSc3Hf", "space_group": "Pmma", "property": "magnetic ground state among collinear orders", "method": {"name": "r²SCAN", "program": "dft", "known_error": "On metals with no moment on V to Ni or in an f shell in our tests, it told rightly whether a magnet has a net moment or is an antiferromagnet in 4 of 7, gave moments to 7 of 18 that have no magnetic order, and made weak magnets' moments several times too large. Its competing phases and elements may have used any of our builds. Put on one zero, their energies agreed within 0.13 meV per atom in nine of ten, but about one magnetic run in fifty ended in another state."}, "notes": ["The moments are spins alone, and a site's is that within a sphere whose radius is about 0.4 of its atom's shortest bond.", "A label such as Sc3 counts that element's sites, in the structure's order.", "The values with spin–orbit coupling rest on a further run, with no atom moved and the spins started along c. All the others leave it out."], "caution": "Some of these results are doubtful; see the notes after them.", "structure": {"cell": {"a": 5.196, "b": 3.254, "c": 14.935}, "sites": [["Y", "2e", 0.25, 0, 0.1462], ["Sc", "2e", 0.25, 0, 0.5464], ["Sc", "2e", 0.25, 0, 0.7375], ["Sc", "2f", 0.25, 0.5, 0.9384], ["Hf", "2f", 0.25, 0.5, 0.3584]], "relaxed_in": "r²SCAN", "starting_structure": "a calculated one from the Alexandria database"}, "values": {"magnetic_order": "antiferromagnetic", "kind_of_order_is_decided_in_this_method": false, "net_moment_μB_per_formula_unit": 0.0, "site_moments_μB": {"Y": [0.14, -0.14], "Sc3": [0.18, -0.18]}, "with_spin_orbit": {"sizes_of_spin_moments_μB": {"Sc": {"from": 0.0, "to": 0.18}}}, "without_it_on_the_same_k_points": {"sizes_of_spin_moments_μB": {"Sc": {"from": 0.0, "to": 0.18}}}, "list_of_orders": [{"order": "spins opposed in none of the Sc3–Sc3 pairs at 3.19 Å, none of the Sc3–Y pairs at 3.51 Å and all of the Y–Y pairs at 10.83 Å (0.4 μB on Sc)", "energy_meV_per_magnetic_atom": 0.0}, {"order": "parallel spins (0.4 μB on Sc)", "energy_meV_per_magnetic_atom": 0}, {"order": "the ground state's order (spins opposed in half of the Sc3–Sc3 pairs at 3.19 Å, none of the Sc3–Y pairs at 3.51 Å and half of the Y–Y pairs at 10.83 Å)", "energy_meV_per_magnetic_atom": 0.1}]}, "ground_state": {"method": "r²SCAN", "program": "dft", "energy_above_hull_meV_per_atom": 108}, "notes_on_the_results": {"notes": ["By their coarse meshes of k-points, the list's energies can be several meV off.", "The magnetic order is undecided, since the lowest states are too close to rank with confidence. One of them has a net moment of 1.2 μB per formula unit, and the values are for another. Spins are opposed in half of the Sc3–Sc3 pairs at 3.18 Å and in none at 3.25 Å. The spins form (100) layers 2.6 Å apart, two up and two down. DFT often gives a metal weak moments that the real one lacks, so this one's may not be real.", "This is the lowest state found from 22 collinear starts. The list's distances and energies, per magnetic atom, are from rougher runs with fewer k-points, on the structure relaxed from parallel spins. With the two compared states relaxed and with the full k-points, this state lies 1.8 meV per magnetic atom below parallel spins. The order that is lowest in the list has no final run to set against this one, so the pattern of the opposed spins is in doubt. The list leaves out further states, from +9.5 up. The atoms that count as magnetic here are all of the Y and 1/3 of the Sc."]}}